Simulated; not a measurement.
{"formula": "PdGeS3", "space_group": "C2/m", "property": "pair of antisites", "of": {"defect": "Ge and Pd on each other's sites", "charge": 0}, "method": {"name": "r²SCAN+rVV10 supercell, relaxed in a fixed cell", "program": "dft", "known_error": "It wasn't checked against measurement; in our tests larger cells changed it by up to 0.52 eV, and may change it by more where the two atoms aren't neighbours or leave their sites."}, "notes": ["Two nearby atoms of unlike elements, from among Ge and Pd, were exchanged in a supercell of 60 atoms that repeats every 10.4 Å, and all atoms were relaxed in the fixed cell.", "Only the neutral defect was calculated, though in a crystal with a gap a charged one may cost less.", "The remaining notes are on the crystal's structure and ground state.", "The gap in r²SCAN+rVV10 is typically 20 to 30% too narrow, by our tests."], "values": {"energy_to_exchange_two_nearby_atoms_eV": 2.84}, "structure": {"cell": {"a": 14.185, "b": 3.462, "c": 9.102, "beta": 106.76}, "sites": [["Pd", "4i", 0.1137, 0, 0.4724], ["Ge", "4i", 0.4145, 0, 0.1917], ["S", "4i", 0.1289, 0, 0.9679], ["S", "4i", 0.3227, 0, 0.3543], ["S", "4i", 0.4221, 0, 0.7073]], "relaxed_in": "r²SCAN+rVV10", "starting_structure": "a calculated one from the Materials Project"}, "ground_state": {"method": "r²SCAN+rVV10", "program": "dft", "energy_above_hull_meV_per_atom": 0, "magnetic_order": "none"}, "notes_on_the_results": {"notes": ["The cheapest pair is Ge–Pd (3.63 Å), whose exchange takes 2.84 eV.", "The mean distance to the atoms that were nearest to each site goes from 2.23 to 2.32 Å with Pd on Ge's site (4 S) and from 2.34 to 2.43 Å with Ge on Pd's site (4 S, which end at 2.33 to 2.53 Å). The distances that shorten by 0.4 Å or more, to under 3.6 Å, are 1 Ge–Pd from 3.40 to 2.55 Å and 1 Ge–S from 4.28 to 3.56 Å. One Ge atom moves by 0.6 Å.", "The crystal's gap in r²SCAN+rVV10 is 1.33 eV, and the swap leaves 1.0 electrons in it, about 0.4 eV above the valence band, and 3.0 empty states in it, about 0.9 eV above the valence band. Further empty levels lie down to about 0.3 eV under the conduction band, and further filled levels lie up to about 0.2 eV above the valence band.", "A learned potential (PET-OMat) gave DFT its first guesses. It also pushed the atoms around this pair to look for other minima, and the lowest that it reached in that way led DFT to the same energy as another starting structure. Also relaxed: Ge–Pd (3.65 Å), 0.08 eV higher."]}, "run_times": {"this_property": ["The learned potential PET-OMat, relaxations of a supercell with an antisite pair (60 atoms, 2 defect positions): 48 s on 16 vCPUs (AMD EPYC).", "r²SCAN+rVV10 relaxation in a fixed cell, 7 runs (60 atoms, 9 k-points): from 33 s (5 steps) to 2.5 min (spin-polarised, 9 steps) on 16 vCPUs (AMD EPYC), summing to 10 min.", "r²SCAN+rVV10 single point, 8 runs (60 atoms): from 35 s (15 k-points) to 75 s (9 k-points, spin-polarised) on 16 vCPUs (AMD EPYC), summing to 7.7 min.", "r²SCAN+rVV10 single point, 2 runs (10 atoms): 10 s (90 k-points) and 14 s (54 k-points) on 4 vCPUs (AMD EPYC).", "Together these used 5.1 vCPU-hours.", "Its runs, timed or not, include those on the perfect crystal."]}}